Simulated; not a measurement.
{"formula": "Ag5MgS4", "space_group": "Immm", "property": "relaxed structure and formation energy", "method": {"name": "r²SCAN", "program": "dft", "known_error": "On compounds other than oxides and halides in our tests, it missed measured formation enthalpies by 0.06 eV per atom and volumes by 1.6% on average. Its competing phases and elements may have used any of our builds. Put on one zero, their energies agreed within 0.13 meV per atom in nine of ten, but about one magnetic run in fifty ended in another state."}, "notes": ["A learned potential took the relaxation's first steps, and DFT finished it. No distortion of lower symmetry was looked for, except any that an order of spins or orbitals brings, so the crystal may be unstable against one.", "The hull is built from a list of measured and predicted phases of these elements, in the same method. Most of those were relaxed by a learned potential and then loosely by DFT, which in a few left the potential's cell as it was.", "In our tests the cohesive energies of 22 transition metals missed by 0.4 eV per atom on average, and a compound carries its elements' errors in proportion.", "The states at the Fermi level are averaged over about 0.1 eV.", "A label such as Ag1 counts that element's sites, in the structure's order.", "The formation energy is relative to fcc Ag, hcp Mg and orthorhombic S₈.", "Our list of phases has no other structure of this formula, so none was compared."], "caution": "Some of these results are doubtful; see the notes after them.", "structure": {"cell": {"a": 3.823, "b": 7.132, "c": 14.185}, "sites": [["Ag", "2a", 0, 0, 0], ["Ag", "8l", 0, 0.2938, 0.3266], ["Mg", "2d", 0.5, 0, 0.5], ["S", "4h", 0, 0.2431, 0.5], ["S", "4j", 0.5, 0, 0.3134]], "relaxed_in": "r²SCAN", "before_relaxation": {"source": "a calculated one from the Alexandria database", "space_group": "Immm", "cell": {"a": 3.84, "b": 7.183, "c": 14.297}, "sites": [["Ag", "2a", 0, 0, 0], ["Ag", "8l", 0, 0.2919, 0.3266], ["Mg", "2d", 0.5, 0, 0.5], ["S", "4h", 0, 0.2427, 0.5], ["S", "4j", 0.5, 0, 0.3131]]}}, "values": {"formation_energy_eV_per_atom": -0.353, "energy_above_hull_meV_per_atom": 78, "cohesive_energy_eV_per_atom": 3.14, "band_gap_eV": 0.0, "states_at_fermi_level_per_eV_per_atom": 0.38, "unenhanced_sommerfeld_coefficient_mJ_per_K2_per_mol_of_atoms": 0.89, "density_g_per_cm3": 5.94, "volume_Å3_per_atom": 19.34, "magnetic_order": "none", "dimensions_of_bonding": 3, "is_polar": false, "nearest_neighbours_Å": {"Ag–S": 2.47, "Mg–S": 2.58}, "neighbours": {"Ag1": "4 S at 2.65 Å [AgS₄ square]", "Ag2": "4 S (1 at 2.47, 1 at 2.49 and 2 at 2.84 Å, the nearest two 152° apart) and 3 Ag (1 at 2.94 and 2 at 2.96 Å) [AgS₄, with angles of 85, 88, 113 and 152°]", "Mg": "6 S (4 at 2.58 and 2 at 2.65 Å) [MgS₆ octahedron, angles 84 to 96°]", "S1": "4 Ag (2 at 2.49 and 2 at 2.65 Å) and 2 Mg at 2.58 Å", "S2": "6 Ag (2 at 2.47 and 4 at 2.84 Å) and 1 Mg at 2.65 Å"}, "shortest_distances_of_other_pairs_Å": {"Ag–Mg": 3.57, "Mg–Mg": 3.82}, "lowest_mixture_of_other_formulas": [{"formula": "Ag2S", "space_group": "Cmcm", "share_of_atoms": 0.7, "formation_energy_eV_per_atom": -0.125, "structure_is_from": "the Materials Project"}, {"formula": "MgS", "space_group": "Fm-3m", "share_of_atoms": 0.2, "formation_energy_eV_per_atom": -1.677, "structure_is_from": "the Materials Project"}, {"formula": "AgS2", "space_group": "Pa-3", "share_of_atoms": 0.1, "formation_energy_eV_per_atom": -0.08, "structure_is_by_analogy": true}], "energy_above_that_mixture_meV_per_atom": 78}, "notes_on_the_results": {"notes": ["In a separate calculation of its elastic constants at 0 K, a strain lowered the structure's energy, so it came out mechanically unstable. These values are for it undistorted.", "Through its 4 S, Ag1 shares edges with 2 Ag and 2 Mg, and corners with 8 Ag (Ag–S–Ag 84°) and 4 Mg. Through its 4 S, Ag2 shares edges with 3 Ag and 2 Mg, and corners with 12 Ag (Ag–S–Ag 73 to 172°) and 1 Mg. Through its 6 S, Mg shares edges with 10 Ag and 2 Mg, and corners with 8 Ag.", "No lower state came from starting with parallel spins."]}, "run_times": {"relaxation_and_ground_state": ["The learned potential PET-MAD, first guess at the structure, which DFT may not use (10 atoms): 15 s on 4 vCPUs (Intel Xeon).", "r²SCAN single point, 5 runs (10 atoms): from 12 s (160 k-points, light settings) to 34 s (540 k-points) on 4 vCPUs, summing to 1.7 min.", "r²SCAN relaxation (10 atoms, 192 k-points, 6 steps): 10 s on 16 vCPUs (Intel Xeon).", "r²SCAN single point with band energies (10 atoms, 240 k-points, bands at 193 k-points): 11 s on 16 vCPUs (AMD EPYC).", "Together these used 14 vCPU-minutes."]}}